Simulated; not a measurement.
{"formula": "Cu5FeO8", "space_group": "F-43m", "property": "refractive index and optical absorption", "method": {"name": "r²SCAN+U by independent particles, moved to HSE06's gap, without excitons, local fields, phonons or spin–orbit coupling", "program": "dft", "known_error": "We have no test on magnets, and in our tests on 54 other crystals with direct gaps over 1.2 eV, it missed the refractive index measured below the gap by 3% on average."}, "notes": ["Those differ slightly, which adds to the error of any difference between the runs, and can by itself fail a check.", "HSE06 can hold up moments and open a false gap in a compound that is really a metal, as many with one d electron or a mixed valence are.", "The onsets share the error of HSE06's gap. In our tests on 44 magnetic insulators of 3d metals, HSE06 missed the measured gap, mostly an edge of absorption, by 0.7 eV on average, and was usually too wide.", "Coordinates of k are in the reciprocal axes of the conventional cell.", "The remaining notes are on the crystal's structure and ground state.", "r²SCAN+U can choose the wrong magnetic order, or give one to a crystal that really has none."], "caution": "Some of these results are doubtful; see the notes after them.", "values": {"refractive_index_at_long_wavelengths": 3.87, "electronic_permittivity": 15.0, "refractive_index_at_589_nm": 1.92, "abbe_number": null, "onset_of_direct_absorption_at_1_per_μm_eV": 0.93, "onset_above_band_gap_eV": 0.26, "onset_of_direct_absorption_at_10_per_μm_eV": 1.07, "direct_absorption_at_589_nm_per_μm": 47, "efficiency_of_an_ideal_solar_cell_0.5_μm_thick_by_direct_absorption_percent": 18.6}, "structure": {"cell": {"a": 8.253}, "sites": [["Cu", "4a", 0, 0, 0], ["Cu", "16e", 0.626, 0.626, 0.626], ["Fe", "4c", 0.25, 0.25, 0.25], ["O", "16e", 0.3821, 0.3821, 0.3821], ["O", "16e", 0.8648, 0.8648, 0.8648]], "relaxed_in": "r²SCAN+U (U = 2.5 eV on Fe)", "starting_structure": "a calculated one from the Alexandria database"}, "ground_state": {"method": "r²SCAN+U", "program": "dft", "energy_above_hull_meV_per_atom": 11, "magnetic_order": "ferrimagnetic"}, "notes_on_the_results": {"notes": ["Every transition is moved up by 0.57 eV, which makes the least direct gap 0.93 eV, as in HSE06. The band gap in HSE06 is 0.67 eV, and without phonons nothing is absorbed between the two.", "The transition across r²SCAN+U's least direct gap, at a point near k = (0.85, 0, 0), is weak: its Kane energy 2|p|²/m is 0.18 eV, as a mean over polarisations. That is summed over the 2 transitions within about 0.03 eV of the lowest. The first transition at that point whose mean Kane energy is 1 eV or more lies 2.25 eV higher.", "Up to 8 eV, the mean ε₂, smoothed by 0.1 eV, has peaks of 23 at 1.4 eV, 8.1 at 3.6 eV and 3.7 at 5.7 eV.", "Light of 589 nm lies above the direct gap, so the index there is the real part of a complex one, which we haven't tested and which can change fast with the wavelength. The index doesn't rise from 656 nm to 486, where it is 3.04 and 2.00, so it has no Abbe number.", "Sunlight (AM1.5G) offers 61.1 mA/cm² above the band gap of 0.67 eV, of which a film 500 nm thick on a mirror, with no reflection at its front, absorbs 51.8 by direct transitions. With only the radiative loss of a perfect absorber with that gap, a film's efficiency would be 18.6%. That is as uncertain as the absorption near the edge.", "The shift exceeds the gap that it corrects, so the strength of the absorption near the edge is uncertain. Where that absorption is strong, the index is uncertain too, even at long wavelengths. In a magnet one shift for all transitions is crude, and those within an ion's own shell, which colour many such crystals, are missing.", "The remaining notes are on the crystal's structure and ground state.", "The Fe ions lie on a symmetry axis and, by a rough count from the net moment, may have their d level partly filled, and no run started from a Jahn–Teller distortion that alternates from ion to ion. So r²SCAN+U could have missed a gap that needs such a distortion, or an order of the orbitals or charges.", "The crystal has moments on Cu, which has no U, and in our tests on such compounds so narrow a gap in r²SCAN+U was typically a seventh of HSE06's."]}, "run_times": {"this_property": ["HSE06 single point with band energies, 3 runs (14 atoms, 4×4×4 k-mesh, spin-polarised): from 48 s (bands at 5 k-points) to 74 s (bands at 6 k-points) on 16 vCPUs (AMD EPYC), summing to 3.2 min.", "PBEsol+U single point, 6 runs (14 atoms, 16 k-points, spin-polarised): 4 to 11 s each on 4 vCPUs (Intel Xeon), summing to 40 s.", "PBEsol+U search for the lowest filling of the orbitals (14 atoms, 16 k-points, spin-polarised, light settings): 13 s on 4 vCPUs (Intel Xeon Platinum 8375C).", "HSE06 single point with band energies (14 atoms, 4×4×4 k-mesh, bands at 4 k-points, spin-polarised): 1.8 min on 16 vCPUs (AMD EPYC).", "r²SCAN+U single point with independent-particle optics (14 atoms, 9×9×9 k-mesh, 121 bands, k·p interpolation between the k-points, spin-polarised): 97 s on 4 vCPUs (AMD EPYC).", "r²SCAN+U single point with independent-particle optics (14 atoms, 9×9×9 k-mesh, 1 k-point for the optics, 22 empty bands, spin-polarised): 1.7 min on 4 vCPUs (AMD EPYC).", "Together these used 96 vCPU-minutes."]}}